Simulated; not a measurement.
{"formula": "Ce2Tc2Ge2C", "space_group": "C2/m", "property": "Bader charges", "method": {"name": "r²SCAN, with Bader's analysis of the density", "program": "our DFT code", "known_error": "In our tests on over 100 crystals, our DFT code's and VASP's mean charges of an element differed by 0.01 e in the median, and by about 0.3 e at most, in perchlorates, where our DFT code's match a calculation with all the electrons."}, "notes": ["A Bader charge is not an oxidation state: in a salt it's usually smaller, and in an alloy it also counts how the atoms share the space.", "Our own script averages the atoms' charges, and gives any maximum of the density on a bond between two like atoms of a non-metal or metalloid to those atoms.", "Electrons between the atoms, as in an electride, count as an atom's unless the density has a maximum there.", "The remaining notes are on the crystal's structure and ground state.", "r²SCAN leaves the 4f electron of trivalent Ce at the Fermi level, which can make an insulator a metal. A partly filled 4f shell has several states in r²SCAN, and a calculation can end in one that is up to 0.1 eV per atom above the lowest.", "r²SCAN can give a metal moments that are too large, or that the real one lacks, and can choose the wrong order."], "caution": "The crystal's structure or ground state is in some doubt; see the notes after the results.", "structure": {"cell": {"a": 11.219, "b": 4.181, "c": 7.215, "beta": 128.07}, "sites": [["Ce", "4i", 0.4366, 0, 0.7081], ["Tc", "4i", 0.1994, 0, 0.0868], ["Ge", "4i", 0.1572, 0, 0.7037], ["C", "2a", 0, 0, 0]], "relaxed_in": "r²SCAN", "starting_structure": "a calculated one from the Alexandria database"}, "values": {"mean_charges_e": {"Ce": 1.52, "Tc": -0.09, "Ge": -0.76, "C": -1.33}, "mean_basin_volumes_Å3": {"Ce": 20.7, "Tc": 18.5, "Ge": 21.0, "C": 12.7}}, "ground_state": {"method": "r²SCAN", "program": "our DFT code", "energy_above_hull_meV_per_atom": 0, "magnetic_order": "antiferromagnetic", "kind_of_order_is_decided_in_this_method": false}, "notes_on_the_results": {"notes": ["The remaining notes are on the crystal's structure and ground state.", "The magnetic order is undecided, since the lowest states are too close to rank with confidence."]}, "run_times": {"this_property": ["Our DFT code, r²SCAN single point with Bader charges (14 atoms, 384 k-points, spin-polarised): 2.8 min on 16 vCPUs (Intel Xeon)."]}}